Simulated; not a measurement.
{"formula": "Lu4Zr3O12", "space_group": "P-1", "property": "electric field gradients and quadrupole couplings", "method": {"name": "r²SCAN", "program": "dft", "known_error": "In our tests on 74 crystals, 83 quadrupole couplings of various elements lay typically 10% from the measured ones, and within 25% four times in five, though small ones can be far off."}, "notes": ["The gradients are for atoms at rest. Vzz is the tensor's principal value of largest size. A coupling is the size of eQVzz/h, for the isotope's tabulated quadrupole moment Q (Stone, IAEA, INDC(NDS)-0833, 2021). A site's number counts its element's sites in the structure's order.", "Spin–orbit coupling is left out, which can move the gradients at and beside Lu. In our tests it moved some heavy elements' by next to nothing, and Bi's in Bi₂Se₃ by over half.", "The remaining notes are on the crystal's structure and ground state.", "The gap in r²SCAN is typically 20 to 30% too narrow, by our tests."], "caution": "Some of these results are doubtful; see the notes after them.", "values": {"sites": {"Lu1": {"Vzz_1e21_V_per_m2": -14.9, "asymmetry": 0.76, "isotope": "175Lu", "quadrupole_coupling_size_MHz": 1258, "highest_NQR_line_MHz": 253}, "Lu2": {"Vzz_1e21_V_per_m2": -14.2, "asymmetry": 0.97, "isotope": "175Lu", "quadrupole_coupling_size_MHz": 1197, "highest_NQR_line_MHz": 230}, "Zr1": {"Vzz_1e21_V_per_m2": 13.6, "asymmetry": 0.52, "isotope": "91Zr", "quadrupole_coupling_size_MHz": 58.0, "highest_NQR_line_MHz": 16.6}, "Zr2": {"Vzz_1e21_V_per_m2": 9.64, "asymmetry": 0.73, "isotope": "91Zr", "quadrupole_coupling_size_MHz": 41.0, "highest_NQR_line_MHz": 11.4}, "O1": {"Vzz_1e21_V_per_m2": 2.01, "asymmetry": 0.09, "Vzz_axis": "at 90° to its shortest bond (to Zr)", "isotope": "17O", "quadrupole_coupling_size_MHz": 1.24, "highest_NQR_line_MHz": 0.372}, "O2": {"Vzz_1e21_V_per_m2": 1.31, "asymmetry": 0.55, "Vzz_axis": "at 24° to its shortest bond (to Zr)", "isotope": "17O", "quadrupole_coupling_size_MHz": 0.814, "highest_NQR_line_MHz": 0.232}, "O3": {"Vzz_1e21_V_per_m2": 2.1, "asymmetry": 0.32, "Vzz_axis": "at 27° to its shortest bond (to Zr)", "isotope": "17O", "quadrupole_coupling_size_MHz": 1.3, "highest_NQR_line_MHz": 0.382}, "O4": {"Vzz_1e21_V_per_m2": -2.1, "asymmetry": 0.4, "Vzz_axis": "at 23° to its shortest bond (to Zr)", "isotope": "17O", "quadrupole_coupling_size_MHz": 1.3, "highest_NQR_line_MHz": 0.38}, "O5": {"Vzz_1e21_V_per_m2": 2.07, "asymmetry": 0.8, "Vzz_axis": "at 78° to its shortest bond (to Zr)", "isotope": "17O", "quadrupole_coupling_size_MHz": 1.28, "highest_NQR_line_MHz": 0.35}, "O6": {"Vzz_1e21_V_per_m2": 1.97, "asymmetry": 0.83, "Vzz_axis": "at 47° to its shortest bond (to Zr)", "isotope": "17O", "quadrupole_coupling_size_MHz": 1.22, "highest_NQR_line_MHz": 0.331}}}, "structure": {"cell": {"a": 6.267, "b": 6.287, "c": 6.432, "alpha": 99.78, "beta": 98.94, "gamma": 99.42}, "sites": [["Lu", "2i", 0.307, 0.1355, 0.6108], ["Lu", "2i", 0.3892, 0.6984, 0.865], ["Zr", "1a", 0, 0, 0], ["Zr", "2i", 0.1498, 0.6048, 0.3257], ["O", "2i", 0.0335, 0.6767, 0.8922], ["O", "2i", 0.0814, 0.9207, 0.3111], ["O", "2i", 0.1736, 0.4278, 0.5738], ["O", "2i", 0.3162, 0.0706, 0.9404], ["O", "2i", 0.4153, 0.5804, 0.1783], ["O", "2i", 0.416, 0.8132, 0.5683]], "relaxed_in": "r²SCAN", "starting_structure": "a calculated one from the Materials Project"}, "ground_state": {"method": "r²SCAN", "program": "dft", "energy_above_hull_meV_per_atom": 0, "magnetic_order": "none"}, "notes_on_the_results": {"notes": ["By Löwdin's projections, O3's p orbital along the axis of Vzz holds 1.64 electrons, and the two across it 1.68 each on average; O4's p orbital along the axis of Vzz holds 1.68 electrons, and the two across it 1.66 each on average; O5's p orbital along the axis of Vzz holds 1.66 electrons, and the two across it 1.67 each on average. These counts move charge from anions to cations, so they compare only between sites with like neighbours, and to about 0.03 electron. In our tests an imbalance of under 0.2 electron followed the gradient poorly.", "Where the asymmetry is near 1, Vzz's sign and axis say little."]}, "run_times": {"this_property": ["r²SCAN single point with electric field gradients (19 atoms, 180 k-points): 16 s on 16 vCPUs (AMD EPYC).", "r²SCAN single point (19 atoms, 180 k-points): 21 s on 16 vCPUs (AMD EPYC).", "Together these used 9.9 vCPU-minutes."]}}